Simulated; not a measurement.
{"formula": "Mg2CdSe3", "space_group": "Cc", "property": "doping limits", "method": {"name": "r²SCAN+rVV10 supercells of the charged native defects, at one k-point, corrected for their size, and set against HSE06's band edges", "program": "VASP 6.6.1, with our DFT code for the band edges and the permittivity, and pydefect 0.10.1 for the correction", "known_error": "Where two crystals' limits differed by 0.75 eV or more, the one with the lower value had reached the higher measured carrier density in 26 of 26 p-type pairs, mostly against three oxides, and 36 of 47 n-type ones, and in wide gaps the limits can be too hopeful by 0.7 eV or more."}, "notes": ["The limits are from vacancies of Mg, Cd and Se; interstitial Mg, Cd and Se; the antisites Se on Mg, Se on Cd, Mg on Se and Cd on Se. Net charges are in brackets, with any spin. With its electrons paired, each is taken at its usual charges, or, if it has none, at growing charges of both signs, up to one that is too great for it, and beyond 4 only as far as its ions' full charges lead. Unpaired electrons are tried where one of those states has a level for them. A listed state needn't be the defect's stable one anywhere in the gap, and at a high charge may include carriers that the host traps beside it. The supercell has 48 atoms, and its images lie 11.2 Å apart. There, at one mean-value k-point, away from Γ, VASP relaxed 102 defect structures with PBEsol, and then, with r²SCAN+rVV10, each defect's best at each charge that it held. A relaxation stops, often at its first step in the second functional, once it is predicted to gain under 4 meV more in the first or 8 meV in the second, and that gain is counted. One that runs out of steps may have up to 50 meV left. The size correction (after Kumagai and Oba) uses a static permittivity of 7.5.", "A limit is the Fermi level at which the first of these native defects costs nothing, and says nothing of whether a dopant dissolves or is shallow.", "The remaining notes are on the crystal's structure and ground state.", "The gap in r²SCAN+rVV10 is typically 20 to 30% too narrow, by our tests."], "caution": "Some of these results are doubtful; see the notes after them.", "values": {"host_band_gap_eV": 2.88, "p_type_limit_above_valence_band_eV": 0.23, "n_type_limit_below_conduction_band_eV": -0.32, "growth_for_these_limits": "the best for each doping"}, "structure": {"cell": {"a": 7.327, "b": 12.691, "c": 7.33, "beta": 109.48}, "sites": [["Mg", "4a", 0, 0.0828, 0], ["Mg", "4a", 0.0017, 0.2488, 0.5], ["Cd", "4a", 0.0019, 0.415, 0.001], ["Se", "4a", 0.3707, 0.0874, 0.1184], ["Se", "4a", 0.373, 0.2552, 0.6287], ["Se", "4a", 0.385, 0.4168, 0.129]], "relaxed_in": "r²SCAN+rVV10", "starting_structure": "a calculated one from the Alexandria database"}, "ground_state": {"method": "r²SCAN+rVV10", "program": "our DFT code", "energy_above_hull_meV_per_atom": 17, "magnetic_order": "none"}, "notes_on_the_results": {"notes": ["Aligned by the mean electrostatic potential, HSE06's valence-band top lies 0.31 eV below r²SCAN+rVV10's, and its conduction-band bottom 0.13 eV above r²SCAN+rVV10's, whose gap is 2.44 eV with the supercell's settings. The chemical potentials are bounded by the crystal's competing phases, calculated in our DFT code with r²SCAN+rVV10 at 0 K. Any lower form of its own formula is ignored. These energies put the crystal 17 meV per atom above its competing phases of other formulas, which is within the functional's error, so it is taken as level with them, which narrows the chemical potentials' range or fixes them.", "p-type limit: 0.23 eV, counted from the valence-band top into the gap. With the Fermi level there, interstitial Mg (2+) costs nothing. This is with chemical potentials, counted from the elements at 0 K, of −2.88 eV for Mg, −1.39 eV for Cd and −0.07 eV for Se, in equilibrium with solid CdSe from the Materials Project, solid MgSe from the Materials Project and solid MgSe₂ from the Materials Project.", "In that growth, with the Fermi level at the valence-band top, the formation energies, in the order in which the donors would pin it, are −0.46 eV for interstitial Mg (2+), −0.20 eV for interstitial Cd (2+), 0.41 eV for Se on Mg (2+), 0.59 eV for Se on Cd (2+), 0.62 eV for the Se vacancy (2+), 2.13 eV for Mg on Se (4+), 2.43 eV for Cd on Se (4+), 2.26 eV for Cd on Se (3+, spin 1/2), 0.82 eV for Se on Mg (+, spin 1/2), 2.74 eV for Mg on Se (3+, spin 1/2), 0.93 eV for Se on Cd (+, spin 1/2), 2.29 eV for Cd on Se (2+), 2.98 eV for Mg on Se (2+), 2.08 eV for interstitial Cd (+, spin 1/2), 4.05 eV for Cd on Se (+, spin 1/2) and 4.90 eV for Mg on Se (+, spin 1/2). Where a defect costs more at a greater charge, by these energies it never takes that charge with the Fermi level in the gap. Interstitial Mg (2+) has 4 Se at 2.53 to 2.56 Å.", "n-type limit: −0.32 eV, counted from the conduction-band bottom into the gap, and so inside the band. Only with the Fermi level there would the Mg vacancy (2−) cost nothing. In a gap this wide, the error in that edge leaves it open whether n-type doping is hindered. This is with chemical potentials, counted from the elements at 0 K, of −1.49 eV for Mg, 0.00 eV for Cd and −1.45 eV for Se, in equilibrium with elemental Cd, solid CdSe from the Materials Project and solid MgSe from the Materials Project.", "In that growth, with the Fermi level at the conduction-band bottom, the formation energies, in the order in which the acceptors would pin it, are 0.64 eV for the Mg vacancy (2−), 0.78 eV for the Cd vacancy (2−), 2.46 eV for the Se vacancy (2−), 5.32 eV for Se on Mg (4−), 2.98 eV for interstitial Se (2−), 4.63 eV for Se on Mg (3−, spin 1/2), 3.12 eV for Se on Mg (2−), 7.07 eV for Cd on Se (4−), 5.34 eV for Cd on Se (3−, spin 1/2), 3.90 eV for Cd on Se (2−), 8.28 eV for Mg on Se (4−), 2.12 eV for the Se vacancy (−, spin 1/2), 2.29 eV for the Cd vacancy (−, spin 1/2), 2.48 eV for the Mg vacancy (−, spin 1/2), 5.25 eV for Mg on Se (2−), 3.19 eV for interstitial Se (−, spin 1/2), 3.30 eV for Cd on Se (−, spin 1/2), 3.79 eV for Se on Mg (−, spin 1/2) and 4.62 eV for Mg on Se (−, spin 1/2). Where a defect costs more at a greater charge, by these energies it never takes that charge with the Fermi level in the gap. For a lower form of Se on Mg (4−) there is only a rough estimate from PBEsol, by which it would pin the Fermi level later. Around the Mg vacancy (2−), its 4 nearest Se (at first 2.56 Å away) move about 0.15 Å inwards.", "HSE06 often falls short in a gap this wide. DD-RSH-CAM, a hybrid whose exact exchange follows the crystal's screening in r²SCAN, puts the band edges 3.7 eV apart, by our DFT code and without spin–orbit coupling. With its edges in place of HSE06's, the same defects would give a p-type limit of 0.66 eV and an n-type limit of 0.03 eV. In our tests on four oxides and nitrides, published n-type limits lay within about 0.2 eV of DD-RSH-CAM's, and three p-type ones between the two hybrids'.", "Se on Mg (4+), Se on Mg (3+), Se on Cd (4+) and Se on Cd (3+) are left out, since each doesn't hold that charge here, and takes electrons from the valence band or from distant atoms. Mg on Se (3−) is left out, since it doesn't hold that charge here, and gives electrons to the conduction band or to distant atoms. Whether a defect holds a charge was tested only in PBEsol or r²SCAN, so a state that is left out might be held with the Fermi level between r²SCAN's band edge and HSE06's. Both limits lie beyond r²SCAN's own band edges, so such a state could pin the Fermi level sooner. A hole or an electron in a wide orbital that is made of a band's own states is taken to move with that band's edge from r²SCAN to HSE06. The formation energies above include that change, which is 0.31 eV for the Mg vacancy (−, spin 1/2), 0.26 eV for Cd on Se (4−) and 0.13 eV for Cd on Se (3−, spin 1/2)."]}, "run_times": {"this_property": ["Our DFT code, r²SCAN single point, 2 runs (12 atoms): 19 s (36 k-points) and 56 s (5×5×5 k-mesh) on 4 vCPUs (Intel Xeon).", "Our DFT code, r²SCAN single point with band energies, 2 runs (12 atoms, 36 k-points): 28 s (bands at 13 k-points) and 73 s (bands at 78 k-points) on 4 vCPUs (Intel Xeon).", "Our DFT code, HSE06 single point with band energies (12 atoms, 36 k-points, bands at 1 k-point): 2.1 min on 16 vCPUs (AMD EPYC).", "Our DFT code, r²SCAN single point with band energies (12 atoms, 4×4×4 k-mesh, bands at 4 k-points): 20 s on 4 vCPUs (AMD EPYC).", "Our DFT code, r²SCAN DFPT Γ-point phonons, permittivity and Born charges with their ground state (12 atoms, 60 k-points, further k-points of its own for the field's response): 1.8 min on 16 vCPUs (AMD EPYC).", "pydefect, finite-size charge corrections, 137 runs: 2 to 3 s each on 4 vCPUs (AMD EPYC), summing to 5.0 min.", "Our DFT code, r²SCAN DFPT permittivity and Born charges with their ground state (12 atoms, 60 k-points, further k-points of its own for the field's response): 6.3 min on 4 vCPUs (Intel Xeon Platinum 8259CL).", "Our DFT code, RPA@r²SCAN dielectric matrix at one q-point with its ground state (12 atoms, 3 k-points, 1,340 empty bands, 150 eV screening cutoff): 58 s on 16 vCPUs (AMD EPYC).", "Our DFT code, DD-RSH-CAM single point (12 atoms, 36 k-points): 2.0 min on 16 vCPUs (AMD EPYC).", "Our DFT code, DD-RSH-CAM's screened stand-in single point with band energies (12 atoms, 36 k-points, bands at 1 k-point): 3.0 min on 16 vCPUs (AMD EPYC).", "Its runs, timed or not, include those on the perfect crystal, and any on an element, but not those behind its hull of competing phases."]}}